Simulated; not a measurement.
{"material": "amorphous SiO₂/largely crystalline HfO₂ with an oxide layer of 75% Ca and 25% Mg", "family": "dipole layers between amorphous silica and largely crystalline hafnia", "design": {"dopant": "Ca", "codopant": "Mg", "share": 25}, "added_cations_1e14_per_cm2": {"Ca": 5.44, "Mg": 1.81}, "method": "Learned potentials made this structure. NEP89 quenched the two films, and PET-MAD relaxed them, and then, with every mass set to 25 u, melted the middle of the stack at 5000 K, held it at 3200 K for 4.5 ps, cooled it to 1400 K in 9 ps and then to 100 K, and relaxed it. r²SCAN at 500 eV (PAW, Γ point, dipole correction) then relaxed it for up to 12 steps, towards 0.12 eV/Å. Atoms tagged 0 stayed where the potentials put them, and those tagged 2 moved as one body. The undoped stacks' and crystalline oxides' values were calculated beforehand in the DFT code, with the same PAW files. A threshold shift is the vacuum step of a blank, which is the same stack with a layer of HfO₂, less this stack's.", "check_against_measurements": "This method missed its check: for six elements, differences between mean shifts were 0.32 V off, where 0.25 was allowed and predicting no change gives 0.44. That supports a large change's direction, and not its size. The other quantities are unchecked. No measured shift was compared for Ca.", "limits": "There is no silicon channel, gate metal or fixed charge, and the layer was put at the interface by hand. The potentials have no explicit long-range electrostatics. PET-MAD's energies favour large dipoles more than r²SCAN's do, so it probably exaggerates differences between layers. The slab's free faces can set its gap. The melt's height is fixed by an assumed volume for each oxide, which the added thickness mostly repeats.", "note": "This is one small glass. Its step scatters from glass to glass by 0.6 to 1.2 V, depending on the layer, so only the mean of many is a prediction. A state's shares are as the DFT code divides it among the atoms, and another division would give other shares.", "zero_of_the_shifts": "The blank only adds HfO₂ to HfO₂, which should shift nothing, yet its vacuum step lies 0.26 ± 0.05 V from that of the stack with no layer, for an unknown cause. So the zero of these shifts is unsure by about that much, and those from the blank were mostly more negative than the measured ones.", "threshold_shift_of_all_cells_V": {"mean": -0.756, "standard_error": 0.079, "cells": 127, "mean_from_the_stack_with_no_layer": -0.495}, "r2SCAN": {"vacuum_step_hafnia_less_silica_eV": -0.113, "slab_gap_eV": 3.952, "highest_filled_state_shares": {"O": 0.93, "Si": 0.0, "Hf": 0.04, "Ca": 0.02, "Mg": 0.01}, "lowest_empty_state_shares": {"O": 0.65, "Si": 0.27, "Hf": 0.05, "Ca": 0.03, "Mg": 0.0}, "threshold_shift_V": -1.514, "largest_force_left_eV_per_angstrom": 0.155, "dopants": {"Ca": {"effective_coordination_number": 4.45, "oxygen_bond_angstrom": 2.294, "share_of_its_oxygens_on_Si": 0.71, "share_of_its_oxygens_on_Hf": 0.29}, "Mg": {"effective_coordination_number": 4.0, "oxygen_bond_angstrom": 1.961, "share_of_its_oxygens_on_Si": 0.14, "share_of_its_oxygens_on_Hf": 0.86}}, "Si_O_Si_bridges": 42, "oxygens_on_one_Si": 12, "O_O_bonds": 0}, "structure_from_the_learned_potentials": {"cell_angstrom": [10.5, 10.5, 29.0], "elements": "O O O Si O Si Si Si O O O O O O Si O Si Si O O O O O O Si O Si O O Si Si Si O Si O O O Si Si O O O O O O O O Si O O O Si O Si O O O O O O Si O Si O Si O Si O Si O Si O O O O O O O Hf O O O O O O Hf Hf Hf O Hf O Hf O O Hf O O O O O O O O O O Hf O O Hf O O O O Hf O Hf Hf O O O O Hf O Hf O O Hf O O O Hf Hf O O Hf Hf Hf Hf O Hf Hf O O Hf O O Ca O Mg Mg O O O Ca Ca Ca O Ca O Ca", "tags": "1010001111111110011110001100010101011111001110111010111000000010011100001121121121221222111112221212112112221122111122222121122111112122222122211111111111111111", "positions_angstrom": [[5.748, 7.644, 12.11], [4.009, 0.845, 6.084], [2.837, 1.342, 12.592], [4.506, 9.771, 6.199], [3.148, 3.468, 6.551], [2.521, 4.906, 7.148], [2.754, 6.05, 9.862], [8.341, 3.005, 9.365], [6.664, 8.118, 14.61], [10.096, 2.05, 13.17], [8.959, 2.973, 10.899], [0.949, 10.127, 11.705], [1.734, 5.271, 10.896], [10.003, 8.306, 10.616], [6.654, 1.754, 14.182], [4.399, 2.02, 8.444], [7.486, 9.611, 6.39], [4.546, 0.94, 9.738], [5.234, 1.137, 13.634], [4.973, 1.851, 11.014], [9.436, 8.849, 13.113], [7.993, 0.663, 6.249], [10.472, 0.589, 6.634], [8.596, 8.468, 5.976], [5.641, 7.229, 13.706], [6.948, 5.84, 10.793], [9.773, 7.464, 6.532], [3.448, 8.718, 5.488], [9.188, 4.302, 8.662], [2.495, 10.472, 11.754], [3.411, 1.947, 7.147], [6.735, 4.762, 15.171], [0.634, 7.739, 5.643], [4.352, 1.956, 12.516], [2.069, 1.305, 7.805], [3.136, 0.225, 10.256], [1.89, 7.094, 12.791], [9.917, 9.549, 11.81], [1.32, 5.596, 12.505], [6.812, 3.254, 9.421], [2.666, 6.396, 6.44], [0.243, 10.16, 9.029], [8.976, 0.328, 11.399], [1.76, 4.64, 13.723], [4.376, 3.474, 12.897], [9.349, 5.873, 6.459], [5.66, 10.221, 9.814], [2.756, 8.163, 13.65], [1.843, 7.462, 9.501], [8.902, 1.745, 8.528], [4.111, 7.424, 14.201], [9.834, 4.478, 7.173], [4.134, 6.204, 10.714], [8.981, 1.805, 12.101], [10.182, 5.652, 12.538], [1.863, 9.152, 7.328], [10.144, 7.732, 8.109], [6.03, 9.548, 5.618], [9.42, 3.087, 6.368], [0.948, 4.583, 7.322], [9.185, 1.55, 6.927], [3.348, 5.159, 8.505], [5.666, 6.795, 10.7], [7.209, 9.273, 7.953], [2.166, 7.961, 6.214], [7.479, 2.124, 12.8], [0.472, 8.471, 9.304], [5.996, 5.652, 13.952], [1.078, 0.036, 7.689], [4.611, 9.432, 7.797], [5.838, 8.989, 8.751], [5.655, 7.423, 9.14], [0.585, 0.833, 19.928], [3.13, 4.25, 19.274], [1.692, 4.405, 23.46], [5.954, 7.848, 19.775], [8.517, 9.945, 17.754], [4.131, 0.896, 23.51], [9.798, 0.947, 18.354], [8.36, 4.285, 19.688], [1.727, 2.658, 21.503], [8.607, 2.594, 17.802], [1.691, 0.905, 23.456], [6.944, 7.9, 23.461], [3.086, 1.059, 19.247], [5.568, 4.399, 21.987], [0.32, 4.402, 21.984], [8.237, 6.148, 23.084], [0.609, 4.475, 19.715], [7.133, 2.654, 19.329], [5.999, 9.591, 17.533], [2.167, 6.217, 19.351], [3.386, 1.017, 16.247], [4.134, 4.398, 23.51], [5.568, 0.897, 21.988], [9.381, 0.901, 23.512], [1.975, 8.574, 14.979], [1.729, 9.65, 21.502], [8.334, 0.943, 19.758], [9.384, 4.4, 23.51], [0.532, 8.049, 19.849], [8.869, 6.069, 17.976], [9.7, 2.653, 21.694], [6.386, 3.158, 14.949], [6.21, 5.197, 16.654], [8.235, 9.648, 23.086], [9.705, 9.653, 21.696], [4.452, 2.648, 21.697], [7.176, 9.662, 19.395], [3.414, 4.116, 16.362], [6.978, 6.151, 21.501], [9.703, 6.15, 21.691], [8.412, 7.984, 19.474], [4.648, 4.489, 17.781], [3.076, 7.919, 19.892], [9.89, 4.265, 17.987], [8.234, 2.65, 23.087], [4.453, 9.647, 21.694], [6.98, 9.644, 21.503], [6.943, 4.402, 23.457], [1.693, 7.899, 23.454], [4.507, 0.731, 17.838], [1.729, 6.147, 21.498], [9.863, 7.91, 18.002], [1.03, 6.711, 17.774], [4.454, 6.148, 21.694], [0.317, 0.904, 21.987], [5.796, 0.735, 19.788], [3.358, 9.438, 17.877], [5.887, 4.595, 19.66], [1.96, 9.57, 19.418], [1.918, 2.687, 19.444], [9.385, 7.898, 23.507], [5.56, 2.54, 17.941], [0.32, 7.899, 21.982], [5.572, 7.897, 21.987], [2.984, 6.147, 23.083], [2.983, 2.65, 23.085], [4.133, 7.897, 23.511], [7.444, 6.073, 19.475], [2.985, 9.646, 23.085], [6.977, 2.648, 21.504], [6.94, 0.899, 23.457], [7.43, 9.391, 16.012], [0.276, 4.579, 16.295], [3.758, 6.334, 17.925], [9.197, 5.922, 10.549], [3.236, 9.302, 12.588], [2.212, 9.893, 16.343], [4.502, 8.013, 18.502], [7.364, 0.644, 15.111], [0.664, 2.45, 17.926], [0.658, 9.802, 17.746], [9.023, 7.051, 14.195], [2.141, 5.903, 15.917], [10.089, 3.904, 14.299], [9.018, 8.168, 16.13], [6.22, 3.826, 11.476], [8.278, 5.012, 14.898], [2.976, 2.828, 14.748]]}, "structure_after_r2SCAN": {"cell_angstrom": [10.5, 10.5, 29.0], "elements": "O O O Si O Si Si Si O O O O O O Si O Si Si O O O O O O Si O Si O O Si Si Si O Si O O O Si Si O O O O O O O O Si O O O Si O Si O O O O O O Si O Si O Si O Si O Si O Si O O O O O O O Hf O O O O O O Hf Hf Hf O Hf O Hf O O Hf O O O O O O O O O O Hf O O Hf O O O O Hf O Hf Hf O O O O Hf O Hf O O Hf O O O Hf Hf O O Hf Hf Hf Hf O Hf Hf O O Hf O O Ca O Mg Mg O O O Ca Ca Ca O Ca O Ca", "tags": "1010001111111110011110001100010101011111001110111010111000000010011100001121121121221222111112221212112112221122111122222121122111112122222122211111111111111111", "positions_angstrom": [[5.717, 7.745, 12.031], [4.009, 0.845, 6.084], [3.04, 1.031, 12.703], [4.506, 9.771, 6.199], [3.148, 3.468, 6.551], [2.521, 4.906, 7.148], [2.735, 6.078, 9.802], [8.55, 2.972, 9.502], [6.328, 8.309, 14.566], [10.412, 1.911, 13.183], [9.512, 2.832, 10.816], [0.988, 10.058, 11.719], [1.692, 5.227, 10.712], [10.004, 8.295, 10.596], [6.971, 1.898, 14.046], [4.399, 2.02, 8.444], [7.486, 9.611, 6.39], [4.555, 0.965, 9.748], [5.659, 1.108, 13.464], [4.949, 1.877, 11.024], [9.395, 8.759, 13.09], [7.993, 0.663, 6.249], [10.472, 0.589, 6.634], [8.596, 8.468, 5.976], [5.554, 7.284, 13.604], [6.831, 5.832, 10.78], [9.773, 7.464, 6.532], [3.448, 8.718, 5.488], [9.188, 4.302, 8.662], [2.55, 10.36, 11.672], [3.411, 1.947, 7.147], [6.841, 4.94, 14.994], [0.634, 7.739, 5.643], [4.472, 1.816, 12.593], [2.069, 1.305, 7.805], [3.118, 0.261, 10.191], [1.626, 7.012, 12.712], [9.944, 9.488, 11.831], [1.19, 5.485, 12.272], [7.057, 3.206, 9.837], [2.666, 6.396, 6.44], [0.243, 10.16, 9.029], [9.046, 0.295, 11.446], [1.654, 4.531, 13.448], [4.317, 3.314, 13.032], [9.349, 5.873, 6.459], [5.657, 10.23, 9.808], [2.672, 8.056, 13.39], [1.861, 7.502, 9.46], [8.902, 1.745, 8.528], [3.952, 7.215, 13.961], [9.834, 4.478, 7.173], [4.062, 6.257, 10.718], [9.306, 1.781, 12.068], [10.069, 5.523, 12.282], [1.863, 9.152, 7.328], [10.144, 7.732, 8.109], [6.03, 9.548, 5.618], [9.42, 3.087, 6.368], [0.948, 4.583, 7.322], [9.185, 1.55, 6.927], [3.348, 5.159, 8.505], [5.598, 6.827, 10.691], [7.209, 9.273, 7.953], [2.166, 7.961, 6.214], [7.866, 2.376, 12.738], [0.478, 8.481, 9.297], [5.993, 5.718, 13.783], [1.078, 0.036, 7.689], [4.611, 9.432, 7.797], [5.838, 8.989, 8.751], [5.655, 7.423, 9.14], [0.629, 1.092, 19.5], [3.173, 4.466, 18.958], [1.739, 4.634, 23.049], [5.999, 8.055, 19.346], [8.636, 10.067, 17.44], [4.178, 1.125, 23.099], [9.852, 1.165, 17.925], [8.395, 4.497, 19.243], [1.774, 2.888, 21.092], [8.664, 2.815, 17.361], [1.738, 1.134, 23.045], [6.99, 8.129, 23.05], [3.131, 1.287, 18.808], [5.615, 4.628, 21.576], [0.367, 4.631, 21.573], [8.284, 6.377, 22.673], [0.644, 4.684, 19.298], [7.19, 2.857, 18.926], [6.102, 9.846, 17.156], [2.215, 6.438, 18.969], [3.467, 1.12, 15.835], [4.18, 4.627, 23.1], [5.615, 1.126, 21.577], [9.428, 1.13, 23.101], [1.937, 8.652, 14.664], [1.776, 9.879, 21.091], [8.393, 1.178, 19.327], [9.431, 4.629, 23.099], [0.597, 8.294, 19.459], [8.948, 6.305, 17.635], [9.747, 2.882, 21.283], [6.605, 3.312, 14.749], [6.314, 5.38, 16.468], [8.282, 9.877, 22.675], [9.752, 9.882, 21.286], [4.498, 2.877, 21.286], [7.235, 9.875, 19.01], [3.431, 4.158, 16.101], [7.025, 6.38, 21.09], [9.75, 6.38, 21.28], [8.455, 8.173, 19.168], [4.671, 4.626, 17.489], [3.13, 8.13, 19.486], [9.919, 4.494, 17.603], [8.28, 2.879, 22.676], [4.5, 9.876, 21.283], [7.026, 9.874, 21.092], [6.99, 4.631, 23.046], [1.74, 8.128, 23.043], [4.587, 0.91, 17.437], [1.776, 6.376, 21.087], [9.91, 8.14, 17.713], [1.096, 6.937, 17.392], [4.5, 6.377, 21.283], [0.364, 1.133, 21.576], [5.847, 0.946, 19.389], [3.442, 9.625, 17.495], [5.916, 4.77, 19.318], [2.042, 9.807, 19.018], [1.948, 2.899, 19.03], [9.432, 8.127, 23.096], [5.623, 2.722, 17.546], [0.367, 8.128, 21.571], [5.618, 8.126, 21.576], [3.031, 6.376, 22.672], [3.03, 2.878, 22.674], [4.18, 8.126, 23.1], [7.458, 6.293, 19.06], [3.032, 9.876, 22.674], [7.024, 2.877, 21.093], [6.987, 1.128, 23.046], [7.527, 9.506, 15.658], [0.273, 4.907, 15.872], [3.798, 6.496, 17.51], [9.002, 6.049, 10.443], [3.254, 9.015, 12.224], [2.27, 10.028, 15.963], [4.548, 8.177, 18.086], [7.769, 0.842, 14.948], [0.728, 2.685, 17.46], [0.746, 10.033, 17.347], [9.787, 6.972, 14.269], [2.301, 6.002, 15.643], [9.948, 3.873, 14.093], [9.038, 8.28, 15.836], [6.145, 3.92, 11.679], [8.347, 5.282, 14.68], [2.651, 2.834, 14.573]]}, "run_times": ["melt and quench of 2 cells with the learned potential PET-MAD, 64 runs (160 atoms): 1,933 to 5,438 s each on 4 vCPUs (AMD EPYC, Intel Xeon).", "r²SCAN relaxation, 127 runs (160 atoms): 93 to 488 s each on 16 vCPUs (AMD EPYC, Intel Xeon).", "HSE06 single point, 4 runs (160 atoms): 426 to 916 s each on 16 vCPUs (AMD EPYC, Intel Xeon)."]}